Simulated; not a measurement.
{"formula": "MgMn2I6", "space_group": "C2/m", "property": "Bader charges", "method": {"name": "r²SCAN+U+rVV10 (U = 1.7 eV on Mn), with Bader's analysis of the density", "program": "our DFT code", "known_error": "In our tests on over 100 crystals, our DFT code's and VASP's mean charges of an element differed by 0.01 e in the median, and by about 0.3 e at most, in perchlorates, where our DFT code's match a calculation with all the electrons."}, "notes": ["Sites are numbered by element in the order of the structure's list, and are given only where an element's atoms differ by 0.05 e or more.", "A Bader charge is not an oxidation state: in a salt it's usually smaller, and in an alloy it also counts how the atoms share the space.", "Our own script averages the atoms' charges, and gives any maximum of the density on a bond between two like atoms of a non-metal or metalloid to those atoms.", "The values leave out spin–orbit coupling.", "The remaining notes are on the crystal's structure and ground state.", "In our tests on five chlorides and bromides, the gap in r²SCAN with a U was up to 1.5 eV too narrow.", "With spin–orbit coupling a gap in r²SCAN+U+rVV10 is usually too narrow, so it needn't be nearer the real one than the gap without.", "r²SCAN+U+rVV10 can choose the wrong magnetic order, or give one to a crystal that really has none."], "caution": "The crystal's structure or ground state is in some doubt; see the notes after the results.", "values": {"mean_charges_e": {"Mg": 1.68, "Mn": 1.22, "I": -0.68}, "charges_of_unlike_sites_e": {"I1": -0.68, "I2": -0.61, "I3": -0.76}, "mean_basin_volumes_Å3": {"Mg": 6.5, "Mn": 13.6, "I": 45.5}}, "structure": {"cell": {"a": 18.236, "b": 4.148, "c": 8.384, "beta": 104.14}, "sites": [["Mg", "2a", 0, 0, 0], ["Mn", "4i", 0.3334, 0, 0.6667], ["I", "4i", 0.1652, 0, 0.0878], ["I", "4i", 0.1684, 0, 0.5789], ["I", "4i", 0.4984, 0, 0.7541]], "relaxed_in": "r²SCAN+U+rVV10 (U = 1.7 eV on Mn)", "starting_structure": "a calculated one from the Alexandria database"}, "ground_state": {"method": "r²SCAN+U+rVV10", "program": "our DFT code", "energy_above_hull_meV_per_atom": 0, "magnetic_order": "antiferromagnetic"}, "notes_on_the_results": {"notes": ["The remaining notes are on the crystal's structure and ground state.", "The ground state's band edges weren't searched for again with spin–orbit coupling, so its gap with that may be too wide."]}, "run_times": {"this_property": ["Our DFT code, r²SCAN+U+rVV10 single point with Bader charges (18 atoms, 75 k-points, spin-polarised): 31 s on 16 vCPUs (AMD EPYC)."]}}